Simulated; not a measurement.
{"formula": "BiScS3", "space_group": "R3c", "property": "Seebeck coefficient against doping and temperature", "of": {"carriers": "holes"}, "method": {"name": "Boltzmann equation at a constant relaxation time, on HSE06's bands with spin–orbit coupling", "program": "The DFT code and BoltzTraP2 26.3.1", "known_error": "In our only tests with gaps over 1 eV in r²SCAN, on three oxides and TiCoSb, whose gaps reach 2.2 eV, it fell short of all 14 measured coefficients, typically by a third. Our tests had bands that were fitted to HSE06's levels at fewer k-points."}, "notes": ["Each mass is that of one parabolic band with as many holes and the same conductivity or Seebeck coefficient.", "The values without an axis are for grains of all orientations side by side.", "While one sign of carrier conducts, the coefficient depends on how the relaxation time changes with energy, and not on its length. The second set of values has scattering in proportion to the density of states, which in doped crystals missed measurements by more, nearly always falling short, and sometimes had the wrong sign.", "The highest power factor is sought among the dopings of 10¹⁷ to 10²¹ per cm³ that give the coefficient the carriers' own sign, and leave the Fermi level within 0.5 eV of the gap.", "Doping only moves the Fermi level in the static crystal's bands, which is crude at 10²¹ per cm³. Phonon drag and polarons are left out, and whether the crystal can be so doped or so heated isn't calculated.", "The remaining notes are on the crystal's structure and ground state.", "Without spin–orbit coupling, the gap in r²SCAN of a compound of Pb, Bi or Po can be far wider than the real one, as it is in PbTe and Bi₂Te₃.", "With spin–orbit coupling a gap in r²SCAN is usually too narrow, so it needn't be nearer the real one than the gap without."], "structure": {"cell": {"a": 6.83, "c": 17.834}, "sites": [["Bi", "6a", 0, 0, 0], ["Sc", "6a", 0, 0, 0.1996], ["S", "18b", 0.0614, 0.3481, 0.2727]], "relaxed_in": "r²SCAN", "starting_structure": "a calculated one, made by putting other elements into a structure from the Materials Project or the Crystallography Open Database and relaxing it with the learned potential PET-OMat"}, "values": {"net_doping_per_cm3": [1e+18, 1e+19, 1e+20, 1e+21], "seebeck_coefficient_microvolt_per_K": {"300 K": [598, 400, 209, 53], "600 K": [678, 479, 283, 105], "900 K": [724, 526, 329, 145]}, "seebeck_coefficient_with_scattering_by_density_of_states_microvolt_per_K": {"300 K": [557, 359, 169, 35], "600 K": [638, 440, 245, 71], "900 K": [682, 484, 288, 102]}, "seebeck_coefficient_by_axis_microvolt_per_K": {"a": {"300 K": [600, 403, 211, 55], "600 K": [681, 483, 287, 111], "900 K": [732, 533, 336, 154]}, "c": {"300 K": [594, 396, 204, 48], "600 K": [669, 471, 274, 92], "900 K": [708, 510, 312, 121]}}, "conductivity_over_relaxation_time_1e18_per_ohm_m_s": {"300 K": [0.029, 0.29, 2.9, 24], "600 K": [0.026, 0.26, 2.6, 23], "900 K": [0.024, 0.24, 2.4, 21]}, "conductivity_over_relaxation_time_by_axis_1e18_per_ohm_m_s": {"a": {"300 K": [0.029, 0.29, 2.9, 25], "600 K": [0.027, 0.27, 2.7, 24], "900 K": [0.025, 0.25, 2.5, 23]}, "c": {"300 K": [0.028, 0.28, 2.8, 22], "600 K": [0.024, 0.24, 2.4, 20], "900 K": [0.021, 0.21, 2.1, 17]}}, "undoped_seebeck_coefficient_microvolt_per_K": {"900 K": 107}, "undoped_seebeck_coefficient_with_scattering_by_density_of_states_microvolt_per_K": {"900 K": -266}, "undoped_seebeck_coefficient_by_axis_microvolt_per_K": {"a": {"900 K": 279}, "c": {"900 K": -168}}, "undoped_conductivity_over_relaxation_time_1e18_per_ohm_m_s": {"900 K": 0.0005}, "undoped_conductivity_over_relaxation_time_by_axis_1e18_per_ohm_m_s": {"a": {"900 K": 0.00047}, "c": {"900 K": 0.00058}}, "undoped_carriers_of_each_sign_per_cm3": {"900 K": 1.1e+16}, "fermi_level_below_the_valence_band_top_eV": {"300 K": [-0.12, -0.06, 0.01, 0.15], "600 K": [-0.29, -0.17, -0.05, 0.13], "900 K": [-0.48, -0.3, -0.12, 0.11]}, "conductivity_mass_in_electron_masses": {"300 K": [0.97, 0.97, 0.99, 1.2], "600 K": [1.1, 1.1, 1.1, 1.2], "900 K": [1.2, 1.2, 1.2, 1.3]}, "seebeck_mass_in_electron_masses": {"300 K": [2.2, 2.2, 2.2, 1.8], "600 K": [2.1, 2.1, 2.1, 1.9], "900 K": [2.0, 2.0, 2.0, 1.9]}, "highest_power_factor_over_relaxation_time_1e10_W_per_m_K2_s": {"300 K": 14, "600 K": 29, "900 K": 45}, "doping_at_that_power_factor_per_cm3": {"300 K": 2e+20, "600 K": 4e+20, "900 K": 8e+20}, "seebeck_coefficient_at_that_power_factor_microvolt_per_K": {"300 K": 151, "600 K": 162, "900 K": 161}, "gap_of_these_bands_eV": 1.61}, "ground_state": {"method": "r²SCAN", "program": "dft", "energy_above_hull_meV_per_atom": 38, "magnetic_order": "none"}, "notes_on_the_results": {"notes": ["HSE06's levels were calculated at every k-point. A rough fit to them, from r²SCAN's bands, served only to choose the first of those k-points.", "The bands have a gap of 1.61 eV, against a gap of 1.23 eV in r²SCAN with spin–orbit coupling.", "Within 0.3 eV of their top, the valence bands have maxima at a point near k = (0.24, 0.01, 0.01) (one valley, in one spin–orbit branch), at a point near k = (0.21, 0.06, 0.03) (one valley, in one spin–orbit branch, 0.04 eV lower) and at a point near k = (0, 0.07, 0.01) (one valley, in one spin–orbit branch, 0.26 eV lower). Here k is in the reciprocal axes of the conventional cell. Valleys with a barrier of under 15 meV between them count as one. Where the coupling parts the spins, a valley that is named for a point may lie beside it. Where two bands cross, the interpolation can make the crossing look like a valley.", "The sums count the calculated bands' states within 1.2 eV of the band edges, with BoltzTraP2's limit on the Fermi function's argument (fd._FD_XMAX) set to 60. For the second set, our script finds the mean squared velocity at each energy in bins of 0.005 meV, on up to eight randomly shifted k-meshes.", "BoltzTraP2 interpolated the bands from 204 k-points that symmetry leaves distinct, and misses further points near the edges by about 1 meV. As a check, the sums were repeated with those further points in the interpolation, with other random shifts. That changes the given tables of Seebeck coefficients and conductivities by 1% or less, with a coefficient's size taken as at least 86 μV/K and at most 500.", "The undoped values hang on the gap, and the coefficient above all on the assumption that electrons and holes have the same relaxation time. At 900 K the two sets disagree even in its sign, so the bands alone don't settle it. At 900 K they hold only for a perfect crystal, since a real one's defects can outnumber so few carriers. At 300 and 600 K so few carriers cross the gap that they aren't given."]}, "run_times": {"this_property": ["r²SCAN+SOC single point with band energies, 4 runs (10 atoms, 50 k-points): from 7 s (bands at 14 k-points) to 50 s (bands at 116 k-points) on 16 vCPUs, summing to 89 s.", "r²SCAN+SOC single point with band energies (10 atoms, 50 k-points, bands at 4 k-points): 27 s on 4 vCPUs (Intel Xeon).", "Gaussian-process model of a hybrid's correction to the bands, 3 runs: 2 to 3 s each on 4 vCPUs (AMD EPYC), summing to 7 s.", "HSE06+SOC single point with band energies, 2 runs (10 atoms, 16 k-points, light settings): 2.5 min (bands at 20 k-points) and 5.2 min (bands at 26 k-points) on 16 vCPUs (AMD EPYC).", "HSE06+SOC single point with band energies, 2 runs (10 atoms, 16 k-points, light settings): 2.8 min (bands at 6 k-points) and 45 min (bands at 226 k-points) on 16 vCPUs (Intel Xeon).", "BoltzTraP2, band interpolation and Boltzmann transport, 2 runs (10 atoms, 14 bands): 23 s (232 irreducible k-points) and 28 s (204 irreducible k-points) on 4 vCPUs (AMD EPYC).", "BoltzTraP2, band interpolation and search for valleys (10 atoms, 14 bands, 204 irreducible k-points): 5 s on 4 vCPUs (AMD EPYC).", "Together these used 15 vCPU-hours."]}}